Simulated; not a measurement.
{"formula": "Na2IrTeO6", "space_group": "R3", "property": "relaxed structure and formation energy", "method": {"name": "r²SCAN", "program": "The DFT code, and the DFT code for spin–orbit coupling, in r²SCAN's locally collinear form", "known_error": "On oxides and halides in our tests, it missed measured formation enthalpies by 0.07 eV per atom and volumes by 1% on average. Its competing phases and elements may have used any of our builds. Put on one zero, their energies agreed within 0.13 meV per atom in nine of ten, but about one magnetic run in fifty ended in another state."}, "notes": ["A learned potential took the relaxation's first steps, and DFT finished it. No distortion of lower symmetry was looked for, except any that an order of spins or orbitals brings, so the crystal may be unstable against one.", "The values with spin–orbit coupling rest on a further run, with no atom moved and the spins started along c. All the others leave it out.", "The hull is built from a list of measured and predicted phases of these elements, in the same method. Most of those were relaxed by a learned potential and then loosely by DFT, which in a few left the potential's cell as it was.", "In our tests the cohesive energies of 22 transition metals missed by 0.4 eV per atom on average, and a compound carries its elements' errors in proportion.", "A label such as Na1 counts that element's sites, in the structure's order.", "The formation energy is relative to bcc Na, fcc Ir, trigonal Te and O₂ molecules.", "Our list of phases has no other structure of this formula, so none was compared.", "The magnetic orders were compared without spin–orbit coupling, which is strong on Ir, and can change which is lowest.", "r²SCAN can choose the wrong magnetic order, or give one to a crystal that really has none."], "caution": "Some of these results are doubtful; see the notes after them.", "structure": {"cell": {"a": 5.28, "c": 15.754}, "sites": [["Na", "3a", 0, 0, 0], ["Na", "3a", 0, 0, 0.2809], ["Ir", "3a", 0, 0, 0.4754], ["Te", "3a", 0, 0, 0.8018], ["O", "9b", 0.0004, 0.3777, 0.0693], ["O", "9b", 0.0509, 0.7029, 0.5414]], "relaxed_in": "r²SCAN", "before_relaxation": {"source": "a calculated one, made by putting other elements into a structure from the Materials Project or the Crystallography Open Database and relaxing it with the learned potential PET-OMat", "space_group": "R3", "cell": {"a": 5.35, "c": 16.146}, "sites": [["Na", "3a", 0, 0, 0], ["Na", "3a", 0, 0, 0.2781], ["Ir", "3a", 0, 0, 0.4747], ["Te", "3a", 0, 0, 0.801], ["O", "9b", 0.006, 0.3773, 0.0697], ["O", "9b", 0.0476, 0.7046, 0.5399]]}}, "values": {"formation_energy_eV_per_atom": -1.353, "energy_above_hull_meV_per_atom": 23, "cohesive_energy_eV_per_atom": 4.21, "band_gap_eV": 0.53, "gap_is_direct": false, "least_direct_gap_eV": 0.54, "density_g_per_cm3": 6.05, "volume_Å3_per_atom": 12.68, "magnetic_order": "ferromagnetic", "kind_of_order_is_decided_in_this_method": false, "net_moment_μB_per_formula_unit": 1.0, "formation_energy_with_spin_orbit_eV_per_atom": -1.358, "band_gap_with_spin_orbit_eV": 0.57, "dimensions_of_bonding": 3, "is_polar": true, "nearest_neighbours_Å": {"Te–O": 1.95, "Ir–O": 2.01, "Na–O": 2.27}, "neighbours": {"Na1": "6 O (3 at 2.27 and 3 at 2.54 Å) [NaO₆ octahedron, uneven bonds, angles 66 to 99°]", "Na2": "6 O (3 at 2.30 and 3 at 2.53 Å) [NaO₆ octahedron, uneven bonds, angles 69 to 98°]", "Ir": "6 O at 2.01 Å [IrO₆ octahedron, angles 78 to 96°]", "Te": "6 O (3 at 1.95 and 3 at 1.97 Å) [TeO₆ octahedron, angles 81 to 96°]", "O1": "1 Te at 1.95 Å, 1 Ir at 2.01 Å (Te–O–Ir 100°) and 2 Na at 2.27 and 2.53 Å", "O2": "1 Te at 1.97 Å, 1 Ir at 2.01 Å (Te–O–Ir 100°) and 2 Na at 2.30 and 2.54 Å"}, "shortest_distances_of_other_pairs_Å": {"Na–Ir": 3.06, "Na–Na": 3.16}, "lowest_mixture_of_other_formulas": [{"formula": "Na2TeO4", "space_group": "P4_122", "share_of_atoms": 0.7, "formation_energy_eV_per_atom": -1.558, "structure_is_by_analogy": true}, {"formula": "IrO2", "space_group": "P4_2/mnm", "share_of_atoms": 0.3, "formation_energy_eV_per_atom": -0.949, "structure_is_from": "the Materials Project"}], "energy_above_that_mixture_meV_per_atom": 23}, "notes_on_the_results": {"notes": ["Through its 6 O, Na1 shares a face with 1 Te, edges with 3 Na, and corners with 6 Ir and 3 Te. Through its 6 O, Na2 shares a face with 1 Ir, edges with 3 Na, and corners with 3 Ir and 6 Te. Through its 6 O, Ir shares a face with 1 Na, edges with 3 Te, and corners with 9 Na. Through its 6 O, Te shares a face with 1 Na, edges with 3 Ir, and corners with 9 Na.", "The magnetic order is undecided, since an order that lay near or below parallel spins in rougher runs has no final run on this structure.", "A distortion to a lower symmetry strains the crystal by up to 0.6% and shifts atoms by up to 0.06 Å, which is averaged out in the structure that is given. Before that averaging, Ir has 6 O at 1.95 to 2.05 Å.", "Both edges of the gap belong to the minority spin. Its gap is called direct or indirect in the zone of the magnetic cell, which is twice as large as the crystal's primitive cell and folds its bands.", "Spin–orbit coupling changes the gap by at most a third, and on average narrows the direct gaps by under a third of the least one, so the bands are taken not to be inverted by it.", "Without a U, the gap in r²SCAN of a compound with moments on an open d shell can be several times too narrow.", "Spin–orbit coupling takes its largest spin moment from 0.46 to 0.32 μB.", "The two runs' gaps are 0.57 eV with the coupling and 0.55 eV without it. The gap with the coupling is given as it stands, so its difference from the ground state's own gap includes the change of PAW data. With the coupling, single spins ended up to 77° from their starting order and axis, so its changes include that.", "With spin–orbit coupling, Ir's spin density can point many ways within each atom, and r²SCAN has no unique form for that. The run with it takes the locally collinear form, which follows the spin's direction at each point. The gap and Ir's spin can depend strongly on that choice, and on the code. The projected form, which is the DFT code's default and takes only the spin along one axis, tends to give narrower gaps, and the multicollinear form wider ones. None is known to be the most accurate. We haven't tested this form's energies or densities of states against another code."]}, "run_times": {"relaxation_and_ground_state": ["r²SCAN single point, 5 runs (spin-polarised): from 8 s (10 atoms, 256 k-points, light settings) to 2.1 min (40 atoms, 72 k-points) on 4 vCPUs, summing to 4.4 min.", "r²SCAN single point, 2 runs (spin-polarised): 4 s (20 atoms, 144 k-points) and 5 s (40 atoms, 64 k-points, light settings) on one H100 GPU.", "r²SCAN single point (40 atoms, 64 k-points, spin-polarised, light settings): 1.9 min on 16 vCPUs (Intel Xeon).", "r²SCAN relaxation (10 atoms, 7×7×7 k-mesh, spin-polarised, 7 steps): 57 s on 4 vCPUs (Intel Xeon 6975P-C).", "r²SCAN relaxation, 2 runs (40 atoms, spin-polarised): 2.4 min (45 k-points, 8 steps) and 5.6 min (72 k-points, 7 steps) on 16 vCPUs (Intel Xeon).", "r²SCAN single point, 2 runs (10 atoms, 245 k-points, light settings): 15 s and 26 s (spin-polarised) on 4 vCPUs (Intel Xeon).", "r²SCAN single point, 7 runs (spin-polarised): from 9 s (20 atoms, 128 k-points, light settings) to 40 s (20 atoms, 144 k-points) on 16 vCPUs, summing to 2.2 min.", "r²SCAN relaxation, 2 runs (spin-polarised): 37 s (10 atoms, 168 k-points, 10 steps) and 55 s (20 atoms, 90 k-points, 9 steps) on 16 vCPUs (Intel Xeon).", "r²SCAN single point with band energies (20 atoms, 144 k-points, bands at 274 k-points, spin-polarised): 1.9 min on 16 vCPUs (Intel Xeon).", "r²SCAN single point with band energies (20 atoms, 144 k-points, bands at 74 k-points, spin-polarised): 2.0 min on 4 vCPUs (AMD EPYC 9R45).", "r²SCAN single point with band energies (20 atoms, 48 k-points, bands at 19 k-points, spin-polarised): 58 s on 16 vCPUs (Intel Xeon).", "r²SCAN+SOC single point with band energies (20 atoms, 48 k-points, bands at 19 k-points, with a search for the band edges over many further k-points): 24 min on 16 vCPUs (Intel Xeon).", "Together these used 11 vCPU-hours and 9 s of an H100."]}}